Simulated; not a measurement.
{"formula": "RbTl2Cu2F7", "space_group": "I4/mmm", "property": "band gap", "method": {"name": "HSE06, without phonons or spin–orbit coupling", "program": "dft", "known_error": "In our tests on 44 magnetic insulators of 3d metals, HSE06 missed the measured gap, mostly an edge of absorption, by 0.7 eV on average, and was usually too wide."}, "notes": ["Whether the gap is direct is judged in the zone of the magnetic cell, which is twice as large as the crystal's primitive cell and folds its bands.", "Spin–orbit coupling, which is left out, may narrow this gap.", "In our tests on 202 insulators with thallium, it took 0.15 eV off the gap in the median, and up to 1.0.", "Excitations within a partly filled d shell can absorb light far below this gap.", "HSE06 with spin–orbit coupling isn't set up here for magnets.", "The remaining notes are on the crystal's structure and ground state.", "Without a U, r²SCAN can turn an insulating oxide or halide with moments into a metal.", "r²SCAN can give a metal moments that are too large, or that the real one lacks, and can choose the wrong order."], "caution": "The crystal's structure or ground state is in some doubt; see the notes after the results.", "values": {"band_gap_eV": 2.68, "gap_type": "indirect", "least_direct_gap_eV": 3.7, "band_gap_with_spin_orbit_eV": null, "sizes_of_the_largest_moments_within_atomic_spheres_μB": {"Cu": 0.83}}, "structure": {"cell": {"a": 4.149, "c": 21.537}, "sites": [["Rb", "2a", 0, 0, 0], ["Tl", "4e", 0, 0, 0.1828], ["Cu", "4e", 0, 0, 0.4084], ["F", "2b", 0, 0, 0.5], ["F", "4e", 0, 0, 0.3203], ["F", "8g", 0, 0.5, 0.0922]], "relaxed_in": "r²SCAN", "starting_structure": "a calculated one from the Alexandria database"}, "ground_state": {"method": "r²SCAN", "program": "dft", "energy_above_hull_meV_per_atom": 25, "band_gap_eV": 0.0, "band_gap_with_spin_orbit_eV": 0.0, "magnetic_order": "antiferromagnetic"}, "notes_on_the_results": {"notes": ["The structure was relaxed as a metal's, since r²SCAN leaves it no gap.", "The remaining notes are on the crystal's structure and ground state.", "The Cu ions lie on a symmetry axis and, by a rough count from the net moment, may have their d level partly filled, and no run started from a Jahn–Teller distortion that alternates from ion to ion. So r²SCAN could have missed a gap that needs such a distortion, or an order of the orbitals or charges."]}, "run_times": {"this_property": ["HSE06 single point with band energies (24 atoms, 50 k-points, bands at 2 k-points, spin-polarised): 69 s on 32 vCPUs (Intel Xeon)."]}}